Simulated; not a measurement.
{"material": "amorphous Ga₂O₃", "defect": "electrons trapped by the film itself, singly and as a closed-shell pair", "method": "These results are calculated by density functional theory, in the hybrid HSE06 unless a key names another functional. The film is modelled by 6 periodic cells, with no surface, which were chosen from 8 for a low energy and a wide gap. First the learned potential PET-MAD-S 1.6 quenched them from the melt at about 50 K/ps, with springs to keep hot anions from pairing. r²SCAN then aged each by keeping whichever of over 100 local disturbances lowered it, and r²SCAN+rVV10 relaxed it to zero stress. Plain r²SCAN then relaxed its atoms once more. Each site is one cell, with the deepest trap that was found in it at each charge. A pair can lie elsewhere than a single carrier, or switch several bonds, so U needn't be one trap's. Our plane-wave PAW DFT code relaxed each charge at fixed volume and spin, first in r²SCAN (500 eV) from distorted starts and from the neighbouring charges' structures, and then in HSE06 (450 eV) from the best of those, at the k-point (¼, ¼, ¼), with Γ too for the band edges. Spin–orbit coupling and zero-point motion are left out. Charged cells have Kumagai and Oba's correction, and vertical levels that of Gake et al., both in our own code, with the film's dielectric constants from perturbation theory in r²SCAN, at Γ in one to three of its cells.", "known_error": "In our tests, mostly on vacancies, H and main-group guests in oxides and nitrides, a site's thermodynamic level in HSE06 moved by 0.05 eV in VASP at the same structures (root mean square), by 0.2 in a cell four times as large, and by 0.2 with 60% more starts, which moved a mean of six sites by 0.1. Most hardly moved, and a few by 1 eV or more. Those starts moved HSE06's vertical levels by 0.4 eV, and formation energies in both HSE06 and r²SCAN by 0.2, apart from two sites in Si₃N₄. Where we compared them, HSE06's gaps of such cells lay from about 1.5 eV under measured ones (SiO₂ and AlN) to about 1 over (Nb₂O₅), so whether a level near an edge is in a real film's gap isn't settled.", "check_against_measurements": "In HSE06, eleven vertical levels in amorphous oxides were 0.9 eV from measured absorption, photoemission and detrapping energies (root mean square), which misses our bar of 0.6, though an absorption also has the attraction that these leave out. The error in a change was 1.2 eV, against 2.1 for predicting none. HSE06's thermodynamic levels in two silicate glasses failed against redox potentials in melts: under 80% of pairs were in order, and changes were worse than predicting none. A melt compensates each charge and these cells don't, and the errors follow the defect's charge, by about 1 eV for each unit.", "definitions": "A level is the Fermi level at which two relaxed charges are equal in energy, whatever barrier lies between them. A vertical level keeps the atoms of its first charge, and has no attraction between electron and hole. Each method's edges are its own highest filled and lowest empty levels of the same cell with nothing added. They can be tail states, and they and the film's own traps can lie on the miscoordinated atoms that a fast quench leaves. U is the level at which a charge gains an electron less that at which it loses one. A carrier counts as spread if under about half of it lies in a sphere of 15 atoms' volume. So small a cell can't hold a shallow, hydrogen-like state. A state with no unpaired electron is spin-restricted. Each method has its own state of each charge, which is the lowest that it found, except that one with a spread carrier has to be 0.7 eV lower to count. Charges that weren't tried can be lower, as the film itself can trap further carriers. A bond is any contact within 0.45 Å of the covalent radii's sum that no third atom bridges at over 80°.", "charges_tried": ["0", "−1", "−2"], "sites": 6, "levels": [{"charges": "0/−1", "above_valence_edge_in_hse06_ev": {"mean": 5.05, "sites": 1}, "below_conduction_edge_in_hse06_ev": {"mean": -1.37, "sites": 1}, "above_valence_edge_by_site_in_hse06_ev": [null, null, null, 5.05, null, null], "above_valence_edge_in_r2scan_ev": {"mean": 4.05, "sites": 1}, "notes_on_hse06": ["At 5 of the 6 sites there is no value, as a carrier is spread over the cell at charge −1.", "At 1 of the 6 sites it lies above the conduction edge, so charge −1 is at best metastable."]}, {"charges": "−1/−2", "above_valence_edge_in_hse06_ev": {"mean": 3.06, "sites": 1}, "below_conduction_edge_in_hse06_ev": {"mean": 0.62, "sites": 1}, "above_valence_edge_by_site_in_hse06_ev": [null, null, null, 3.06, null, null], "above_valence_edge_in_r2scan_ev": {"mean": 2.21, "sites": 1}, "notes_on_hse06": ["At 5 of the 6 sites there is no value, as a carrier is spread over the cell at charge −1.", "At 1 of the 6 sites neither charge is the lowest anywhere in the gap."]}, {"charges": "0/−2", "above_valence_edge_in_hse06_ev": {"mean": 4.27, "standard_deviation": 0.29, "sites": 6}, "below_conduction_edge_in_hse06_ev": {"mean": -0.53, "standard_deviation": 0.23, "sites": 6}, "above_valence_edge_by_site_in_hse06_ev": [4.84, 4.27, 4.26, 4.05, 4.18, 4.05], "above_valence_edge_in_r2scan_ev": {"mean": 3.34, "standard_deviation": 0.28, "sites": 6}, "notes_on_hse06": ["At all 6 sites it lies above the conduction edge, so charge −2 is at best metastable."]}], "vertical_levels": [{"from_charge": "−1", "to_charge": "0", "above_valence_edge_in_hse06_ev": {"mean": 2.41, "sites": 1}, "below_conduction_edge_in_hse06_ev": {"mean": 1.26, "sites": 1}, "above_valence_edge_by_site_in_hse06_ev": [null, null, null, 2.41, null, null], "notes_on_hse06": ["At 5 of the 6 sites there is no value, as a carrier lay away from the defect, the orbital nearest the gap wasn't the defect's, the changed state wasn't found on it, or a calculation failed. The mean leaves such sites out."]}, {"from_charge": "−1", "to_charge": "−2", "above_valence_edge_in_hse06_ev": {"mean": 4.66, "sites": 1}, "below_conduction_edge_in_hse06_ev": {"mean": -0.98, "sites": 1}, "above_valence_edge_by_site_in_hse06_ev": [null, null, null, 4.66, null, null], "notes_on_hse06": ["At 5 of the 6 sites there is no value, as a carrier lay away from the defect, the orbital nearest the gap wasn't the defect's, the changed state wasn't found on it, or a calculation failed. The mean leaves such sites out.", "At 1 of the 6 sites it lies within the conduction band."]}, {"from_charge": "−2", "to_charge": "−1", "above_valence_edge_in_hse06_ev": {"mean": 1.72, "standard_deviation": 0.75, "sites": 6}, "below_conduction_edge_in_hse06_ev": {"mean": 2.03, "standard_deviation": 0.69, "sites": 6}, "above_valence_edge_by_site_in_hse06_ev": [3.23, 1.23, 1.44, 1.44, 1.55, 1.4]}], "u_by_charge_in_hse06_ev": {"−1": {"mean": -1.99, "sites": 1}}, "states_in_hse06": [{"charge": "0", "sites_where_it_is_the_lowest_of_the_charges_tried_somewhere_in_the_gap": 6, "sites_by_unpaired_electrons": {"0": 6}}, {"charge": "−1", "sites_by_where_its_carriers_lie": {"some spread over the cell": 5, "bound": 1}, "sites_where_it_is_the_lowest_of_the_charges_tried_somewhere_in_the_gap": 0, "sites_by_unpaired_electrons": {"1": 1}, "sites_by_element_with_most_spin": {"Ga": 1}}, {"charge": "−2", "sites_by_where_its_carriers_lie": {"bound": 6}, "sites_where_it_is_the_lowest_of_the_charges_tried_somewhere_in_the_gap": 0, "sites_by_unpaired_electrons": {"0": 6}}], "film": {"cells": 6, "atoms_in_a_cell": {"Ga": 42, "O": 63}, "atoms_of_all_its_cells_by_number_of_bonds_in_r2scan": {"Ga": {"4": 111, "5": 120, "6": 21}, "O": {"2": 10, "3": 322, "4": 46}}, "density_in_r2scan_rvv10_g_per_cm3": 5.35, "static_dielectric_constant_in_r2scan": 11.3, "electronic_dielectric_constant_in_r2scan": 3.55, "gap_in_hse06_ev": 3.75, "gap_in_r2scan_ev": 2.55}, "run_times": ["a batch of r²SCAN relaxations in our DFT code, 48 runs (105 atoms): 14 to 823 s each on 16 vCPUs (AMD EPYC).", "a batch of r²SCAN single points in our DFT code, 6 runs (105 atoms): 9 to 13 s each on 16 vCPUs (AMD EPYC).", "a batch of HSE06 relaxations in our DFT code, 24 runs (105 atoms): 83 to 1,946 s each on 16 vCPUs (AMD EPYC).", "a batch of HSE06 single points in our DFT code, 12 runs (105 atoms): 29 to 365 s each on 16 vCPUs (AMD EPYC)."]}